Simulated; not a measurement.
{"formula": "FeTiO4", "space_group": "I-4m2", "property": "magnetocrystalline anisotropy and orbital moments", "method": {"name": "r²SCAN with spin–orbit coupling, by second variation with a local stand-in for r²SCAN's exchange–correlation kernel in the spins' response", "program": "dft", "known_error": "On 20 ferromagnetic metals in our tests, given their measured structures and orders, it had the measured easy direction for 15 and the anisotropy constant within a factor of two for 10, but another order can reverse its sign."}, "notes": ["These values belong to the calculated collinear order, which may well not be the real one, and another order would have others.", "The finest k-mesh has 1,152 points, with 150 empty bands and a smearing of 0.1 eV.", "An element's sites are numbered as they come in the structure.", "The remaining notes are on the crystal's structure and ground state.", "r²SCAN+U can choose the wrong magnetic order, or give one to a crystal that really has none."], "caution": "The crystal's structure or ground state is in some doubt; see the notes after the results.", "structure": {"cell": {"a": 3.788, "c": 9.371}, "sites": [["Fe", "2a", 0, 0, 0], ["Ti", "2c", 0, 0.5, 0.25], ["O", "4e", 0, 0, 0.2049], ["O", "4f", 0, 0.5, 0.0392]], "relaxed_in": "r²SCAN+U (U = 2.5 eV on Fe and 1.4 eV on Ti)", "starting_structure": "a calculated one from the Alexandria database"}, "values": {"anisotropy_constant_MJ_per_m3": null}, "ground_state": {"method": "r²SCAN+U", "program": "dft", "energy_above_hull_meV_per_atom": 131, "magnetic_order": "ferromagnetic", "kind_of_order_is_decided_in_this_method": false}, "notes_on_the_results": {"notes": ["None of the figures below is given as a value, since it is an oxide or a halide that comes out as a metal, which is often false and then spoils the anisotropy.", "Spin–orbit coupling is added to the collinear state by second variation. In r²SCAN the spin moments within atomic spheres are Fe 3.51 and 3.05; Ti 0.03; O1 0.05; O2 0.12 μB. This calculation leaves out the U, so its moments and gap differ from the ground state's. The net spin moment gives μ₀M = 0.69 T.", "The easiest direction comes out as b. Spins along [1 0 0.18] cost 0.079 meV per magnetic atom more, and along [1 0 −0.88], the hardest, 0.088. The barrier between the first two is K = 0.188 MJ/m³, to within about 0.280 from the k-points and their smearing. The order has less symmetry than the crystal, and these directions are for one of its domains.", "Orbital moments within atomic spheres, in second variation, with the spins along b and then along [1 0 0.18], and positive where parallel to the atom's spin: Fe 0.005 and 0.005 μB.", "The remaining notes are on the crystal's structure and ground state.", "The magnetic order is undecided, since the lowest states are too close to rank with confidence.", "A distortion to a lower symmetry shifts atoms by up to 0.06 Å, which is averaged out in the structure that is given.", "The crystal comes out as a metal with its U, which suits insulators: a U favours moments, and an order of charges or orbitals that would open a gap can be missed."]}, "run_times": {"this_property": ["r²SCAN single point with force-theorem magnetic anisotropy, 2 runs (24 atoms, 144 k-points, spin-polarised): 2.5 min and 9.5 min (1,152-point k-mesh for the non-self-consistent bands) on 16 vCPUs (AMD EPYC).", "pymatgen, Ewald sums of magnetic dipoles: 1 s on 4 vCPUs (AMD EPYC).", "Together these used 3.2 vCPU-hours."]}}